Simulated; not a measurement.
{"formula": "MgHfPt2", "space_group": "Fm-3m", "property": "optical response and colour of a metal", "method": {"name": "r²SCAN", "program": "dft", "known_error": "In our tests on 21 metals, its reflectance near 633 nm missed the measured one by 4 percentage points in the median, but by 19 to 28 in copper, TiN and AuAl₂, and in an earlier test by 38 in VN."}, "notes": ["The spectrum is that of independent particles, without local fields or spin–orbit coupling. The free electrons' damping isn't calculated, but taken as 0.1 eV. The transitions between bands are smeared by 0.1 eV, and their lifetimes, which would smooth peaks and dips, are left out.", "A reflectance is a flat surface's at normal incidence, and the colour is that of its mirror reflection in daylight. They and ε are means over polarisations. The film is free-standing and has that mean ε, and the sunlight is AM1.5G. The sphere is far smaller than the wavelength, and a value for a range is a mean over photon energy. The dip is the lowest clear local minimum from 390 to 750 nm, and its place is only rough.", "The lowest plasmon is taken as the first energy at which ε₁ rises through zero with an ε₂ under 2, or under 5 if that zero is sharp. The strongest peak of energy loss can lie far higher. Over 8 eV ε₁ often grazes zero, so the plasmon can be many eV wide, and another zero could have counted. Its energy hasn't been tested against measurement."], "values": {"unscreened_plasma_energy_of_free_electrons_eV": 7.08, "lowest_plasmon_eV": 12.39, "interband_onset_eV": null, "reflectance_percent": {"450 nm": 28, "550 nm": 49, "633 nm": 75, "650 nm": 77}, "permittivity_at_633_nm": {"ε1": -8.0, "ε2": 4.2}, "dip_in_reflectance": {"wavelength_nm": 470, "reflectance_percent": 27}, "interband_ε2": {"0.5 eV": 75, "0.75 eV": 51, "1 eV": 14, "1.25 eV": 5.9, "1.5 eV": 3.6, "2 eV": 3.6, "3 eV": 7.0, "5 eV": 9.2}, "plasmonic_quality_−ε1/ε2_at_633_nm": 1.9, "colour_CIELAB": {"L*": 77, "a*": 15, "b*": 28, "C*": 32}, "sunlight_absorbed_by_an_opaque_piece_percent": 29, "daylight_through_a_10_nm_film_percent": 61, "absorption_of_a_small_sphere_in_water_um2_per_um3": {"400 to 700 nm": 32, "700 to 1350 nm": 2.2}, "mean_interband_ε2_from_800_to_2500_nm": 26}, "structure": {"cell": {"a": 6.479}, "sites": [["Mg", "4a", 0, 0, 0], ["Hf", "4b", 0.5, 0.5, 0.5], ["Pt", "8c", 0.25, 0.25, 0.25]], "relaxed_in": "r²SCAN", "starting_structure": "a calculated one from the Alexandria database"}, "ground_state": {"method": "r²SCAN", "program": "dft", "energy_above_hull_meV_per_atom": 14, "magnetic_order": "none"}, "notes_on_the_results": {"notes": ["The mean ε₁ first rises through zero at 2.48 eV, but with an ε₂ of 4.7 that is too damped to count as a plasmon. With such a loss a zero counts only if its width is under a fifth of its energy, and this one's width is 0.84 eV. The lowest zero that is sharp, or has little loss, is the plasmon at 12.39 eV.", "Up to 8 eV, the mean ε₂ of the transitions between bands has local peaks of 11 at 4.3 eV and 12 at 5.5 eV. It is already over 1 at 0.3 eV, the lowest energy that is looked at, so no onset is given. A clear window, in which it stays under 1 just above the plasmon, is looked for only where the plasmon lies under 5 eV.", "Between 0.5 and 5 eV, a small sphere of it in water absorbs with its most prominent peak at 2.22 eV, where its cross-section for each volume is 57 μm² per μm³ and ε is −3.4 + 4.1i. The sphere's plasmon needs ε₁ near −3.5 and a small ε₂."]}, "run_times": {"this_property": ["r²SCAN single point with independent-particle optics (4 atoms, 1,024 k-points, 36 empty bands, k·p interpolation between the k-points): 2.2 min on 4 vCPUs (AMD EPYC)."]}}